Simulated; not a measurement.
{"series": "Two layers of WSi₂N₄, parallel", "what_changes": "the biaxial strain", "about": "These values are gathered from the members' own records, and the series may have further members that aren't given here. A pair of members is compared in the methods that have both. The methods disagree on it if two put it in opposite orders, each by more than any stated margin, and it's otherwise too close to tell if one is within that margin. Signs are counted likewise. A percentage is null where the mean size is within the margin. Agreement between methods doesn't show that they're right.", "quantities": [{"quantity": "the size of the change in the potential's step between the two hollow stackings, in mV", "methods_and_checks": ["Plane-wave PAW DFT in VASP, for free-standing layers with static nuclei, each in its method's own structure. Any values in HSE06 or the RPA are instead single points on the r²SCAN+rVV10 structures. Each layer's type of structure is assumed, and it may never have been made in that form. r²SCAN+rVV10's steps are 10% off measured ones in bilayers and 20% in thicker stacks, for BN and dichalcogenides. It puts MoS₂'s above those of WS₂, MoSe₂ and WSe₂, where the one study of all four puts it lowest. Barriers, binding energies and gaps weren't checked against measurements, and the one wall's width that was is 51% too large. "], "members": [{"member": "−4% strain", "r²SCAN+rVV10": 167.2, "LDA": 165.1, "HSE06-D3(BJ)": 161.7}, {"member": "−2% strain", "r²SCAN+rVV10": 212.6, "LDA": 214.2, "HSE06-D3(BJ)": 204.7}, {"member": "0% strain", "r²SCAN+rVV10": 267.2, "LDA": 277.3, "HSE06-D3(BJ)": 258.6}, {"member": "+2% strain", "r²SCAN+rVV10": 330.5, "LDA": 365.2, "HSE06-D3(BJ)": 320.0}, {"member": "+4% strain", "r²SCAN+rVV10": 410.1, "LDA": 469.0, "HSE06-D3(BJ)": 398.8}], "agreement": {"margin": 1.0, "all methods": {"on_each_member's_sign": {"agree": 5, "disagree": 0}, "on_each_pair's_order": {"agree": 10, "disagree": 0}}, "LDA against r²SCAN+rVV10": {"on_each_member's_sign": {"agree": 5, "disagree": 0}, "on_each_pair's_order": {"agree": 10, "disagree": 0}, "mean_difference": 20.6, "mean_absolute_difference_as_percent_of_the_mean_size": 7.7, "mean_absolute_difference_in_changes_between_members_as_percent_of_their_mean_size": 25.7}, "HSE06-D3(BJ) against r²SCAN+rVV10": {"on_each_member's_sign": {"agree": 5, "disagree": 0}, "on_each_pair's_order": {"agree": 10, "disagree": 0}, "mean_difference": -8.76, "mean_absolute_difference_as_percent_of_the_mean_size": 3.2, "mean_absolute_difference_in_changes_between_members_as_percent_of_their_mean_size": 2.4}}}, {"quantity": "the barrier to sliding out of the lower hollow, in meV per cell"}, {"quantity": "the binding energy, in meV/Å²"}, {"quantity": "the spacing in the lower hollow, in Å", "methods_and_checks": ["Plane-wave PAW DFT in VASP, for free-standing layers with static nuclei, each in its method's own structure. Any values in HSE06 or the RPA are instead single points on the r²SCAN+rVV10 structures. Each layer's type of structure is assumed, and it may never have been made in that form. r²SCAN+rVV10's steps are 10% off measured ones in bilayers and 20% in thicker stacks, for BN and dichalcogenides. It puts MoS₂'s above those of WS₂, MoSe₂ and WSe₂, where the one study of all four puts it lowest. Barriers, binding energies and gaps weren't checked against measurements, and the one wall's width that was is 51% too large. "], "members": [{"member": "−4% strain", "r²SCAN+rVV10": 2.992, "LDA": 3.017}, {"member": "−2% strain", "r²SCAN+rVV10": 2.997, "LDA": 3.014}, {"member": "0% strain", "r²SCAN+rVV10": 2.994, "LDA": 3.004}, {"member": "+2% strain", "r²SCAN+rVV10": 2.989, "LDA": 2.974}, {"member": "+4% strain", "r²SCAN+rVV10": 2.973, "LDA": 2.944}], "agreement": {"margin": 0.005, "all methods": {"on_each_member's_sign": {"agree": 5, "disagree": 0}, "on_each_pair's_order": {"agree": 5, "disagree": 1, "too_close_to_tell": 4}}, "LDA against r²SCAN+rVV10": {"on_each_member's_sign": {"agree": 5, "disagree": 0}, "on_each_pair's_order": {"agree": 5, "disagree": 0, "too_close_to_tell": 5}, "mean_difference": 0.0016, "mean_absolute_difference_as_percent_of_the_mean_size": 0.6, "mean_absolute_difference_in_changes_between_members_as_percent_of_their_mean_size": 264.2}}}, {"quantity": "the gap in the hollow that is lower in r²SCAN+rVV10, in eV", "methods_and_checks": ["Plane-wave PAW DFT in VASP, for free-standing layers with static nuclei, each in its method's own structure. Any values in HSE06 or the RPA are instead single points on the r²SCAN+rVV10 structures. Each layer's type of structure is assumed, and it may never have been made in that form. r²SCAN+rVV10's steps are 10% off measured ones in bilayers and 20% in thicker stacks, for BN and dichalcogenides. It puts MoS₂'s above those of WS₂, MoSe₂ and WSe₂, where the one study of all four puts it lowest. Barriers, binding energies and gaps weren't checked against measurements, and the one wall's width that was is 51% too large. "], "members": [{"member": "−4% strain", "r²SCAN+rVV10": 2.972, "LDA": 2.435, "HSE06": 3.457}, {"member": "−2% strain", "r²SCAN+rVV10": 2.745, "LDA": 2.266, "HSE06": 3.267}, {"member": "0% strain", "r²SCAN+rVV10": 2.115, "LDA": 1.918, "HSE06": 2.596}, {"member": "+2% strain", "r²SCAN+rVV10": 1.575, "LDA": 1.363, "HSE06": 2.02}, {"member": "+4% strain", "r²SCAN+rVV10": 1.115, "LDA": 0.896, "HSE06": 1.526}], "agreement": {"margin": 0.02, "all methods": {"on_each_member's_sign": {"agree": 5, "disagree": 0}, "on_each_pair's_order": {"agree": 10, "disagree": 0}}, "LDA against r²SCAN+rVV10": {"on_each_member's_sign": {"agree": 5, "disagree": 0}, "on_each_pair's_order": {"agree": 10, "disagree": 0}, "mean_difference": -0.329, "mean_absolute_difference_as_percent_of_the_mean_size": 15.6, "mean_absolute_difference_in_changes_between_members_as_percent_of_their_mean_size": 19.4}, "HSE06 against r²SCAN+rVV10": {"on_each_member's_sign": {"agree": 5, "disagree": 0}, "on_each_pair's_order": {"agree": 10, "disagree": 0}, "mean_difference": 0.469, "mean_absolute_difference_as_percent_of_the_mean_size": 22.3, "mean_absolute_difference_in_changes_between_members_as_percent_of_their_mean_size": 5.4}}}, {"quantity": "a lone shear wall's width in the continuum model, in nm", "methods_and_checks": ["Plane-wave PAW DFT in VASP, for free-standing layers with static nuclei, each in its method's own structure. Any values in HSE06 or the RPA are instead single points on the r²SCAN+rVV10 structures. Each layer's type of structure is assumed, and it may never have been made in that form. r²SCAN+rVV10's steps are 10% off measured ones in bilayers and 20% in thicker stacks, for BN and dichalcogenides. It puts MoS₂'s above those of WS₂, MoSe₂ and WSe₂, where the one study of all four puts it lowest. Barriers, binding energies and gaps weren't checked against measurements, and the one wall's width that was is 51% too large. "], "members": [{"member": "−4% strain", "r²SCAN+rVV10": 8.48, "LDA": 9.74}, {"member": "−2% strain", "r²SCAN+rVV10": 7.91, "LDA": 8.86}, {"member": "0% strain", "r²SCAN+rVV10": 7.34, "LDA": 8.01}, {"member": "+2% strain", "r²SCAN+rVV10": 6.78, "LDA": 7.19}, {"member": "+4% strain", "r²SCAN+rVV10": 6.23, "LDA": 6.43}], "agreement": {"margin": 0.05, "all methods": {"on_each_member's_sign": {"agree": 5, "disagree": 0}, "on_each_pair's_order": {"agree": 10, "disagree": 0}}, "LDA against r²SCAN+rVV10": {"on_each_member's_sign": {"agree": 5, "disagree": 0}, "on_each_pair's_order": {"agree": 10, "disagree": 0}, "mean_difference": 0.698, "mean_absolute_difference_as_percent_of_the_mean_size": 9.5, "mean_absolute_difference_in_changes_between_members_as_percent_of_their_mean_size": 47.2}}}]}